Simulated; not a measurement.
{"formula": "GdTi0.75Ga0.25O3", "space_group": "Pnma", "property": "random alloy", "of": {"alloy": "GdTi1-xGaxO3", "x": 0.25}, "method": {"name": "r²SCAN+U (U = 1.4 eV on Ti) on a special quasirandom cell of 80 atoms, at 0 K and without the entropy of mixing; the gap is HSE06's without spin–orbit coupling, from that cell's highest filled level to its lowest empty one", "program": "The DFT code, and icet 4.0 for the arrangement", "known_error": "In our tests on seven magnetic oxides of Ti or V, HSE06's gap was 0.9 to 2.2 eV wider than the measured one."}, "notes": ["The gap is that of one small arrangement, whose outermost levels may lie on a few atoms, so it can differ in a larger cell.", "In our tests two codes' mixing energies differed by up to 1.3 meV per atom, which here would be 0.03 eV in the interaction parameter.", "r²SCAN+U can choose the wrong magnetic order for an end member, or give one to a crystal that really has none.", "The cell holds only 4 Ga atoms, so it is a rough stand-in for a random alloy.", "The distances are means over each shared site's 6 nearest atoms."], "structure": {"cell": {"a": 5.707, "b": 7.64, "c": 5.373}, "sites": [["Gd", "4c", 0.071, 0.25, 0.4792], [{"Ti": 0.75, "Ga": 0.25}, "4a", 0, 0, 0], ["O", "4c", 0.4664, 0.25, 0.6108], ["O", "8d", 0.1936, 0.5539, 0.6946]], "relaxed_in": "r²SCAN+U", "starting_structure": "one between the relaxed GdTiO3 and GdGaO3, both begun in the structure of GdTiO3, which is a calculated one from the Materials Project"}, "values": {"band_gap_eV": 2.23, "mixing_energy_meV_per_atom": 3.4, "interaction_parameter_eV_per_shared_site": 0.09, "formation_energy_eV_per_atom": -3.415, "net_spin_moment_μB_per_atom": 1.25, "mean_sizes_of_spin_moments_in_atomic_spheres_μB": {"Gd": 6.84, "Ti": 0.66}, "density_g_per_cm3": 7.33, "volume_Å3_per_atom": 11.71, "volume_above_vegards_law_percent": 0.1, "mean_nearest_neighbour_distances_Å": {"Ti–O": 2.05, "Ga–O": 2.0}}, "ground_state": {"method": "r²SCAN+U", "program": "dft", "energy_above_hull_meV_per_atom": 58}, "notes_on_the_results": {"notes": ["Among measured and predicted phases the hull is of Gd2Ti2O7 (Fd-3m), Gd2TiO5 (Pnma) and Ga, and lies 55 meV per atom below the end members in this structure, from which the mixing energy is taken.", "The cell's spins were started in the ferrimagnetic order that was found for GdTiO3, with its ions' orbitals filled as in the end members. Another cell, which was started in GdGaO3's order, gave a mixing energy of 6.9 meV per atom, at x = 0.25. No other start was tried, so a lower state may exist, and a real alloy's spins may be disordered. The mixing energy is taken from each end member's own lowest state, which for GdGaO3 is antiferromagnetic.", "Of its spins, 12 of the 12 on Ti ended against the net moment, and none had turned over.", "The structure is the supercell's average, in GdTiO3's symmetry, and the atoms lie up to 0.07 Å from its sites. A learned potential took the relaxation's first steps, and DFT finished it.", "The formation energy is relative to ferromagnetic hcp Gd, Ti's fitted energy, α-Ga and O₂'s fitted energy."]}, "run_times": {"this_property": ["r²SCAN+U single point, 27 runs (20 atoms, spin-polarised): from 12 s (24 k-points, light settings) to 42 s (180 k-points) on 4 vCPUs, summing to 11 min.", "r²SCAN+U single point, 18 runs (spin-polarised): from 9 s to 32 s (both of those: 20 atoms, 36 k-points, light settings) on 16 vCPUs, summing to 5.0 min.", "r²SCAN+U search for the lowest filling of the orbitals, 2 runs (20 atoms, 18 k-points, spin-polarised, light settings): 18 s to 3.8 min each on 4 vCPUs.", "r²SCAN+U relaxation, 2 runs (20 atoms, spin-polarised): 14 s (36 k-points, 6 steps) and 60 s (90 k-points, 8 steps) on 16 vCPUs.", "r²SCAN+U single point with band energies, 3 runs (20 atoms, 180 k-points, spin-polarised): from 13 s (bands at 10 k-points) to 26 s (bands at 73 k-points) on 16 vCPUs (AMD EPYC), summing to 56 s.", "The learned potential PET-OMat, first guess at the structure, which DFT may not use (20 atoms): 9 s on 4 vCPUs (AMD EPYC).", "r²SCAN single point, 12 runs (20 atoms, spin-polarised): from 17 s (36 k-points) to 29 s (36 k-points, light settings) on 4 vCPUs (Intel Xeon), summing to 4.7 min.", "r²SCAN single point, 12 runs (spin-polarised): from 8 s (40 atoms, 18 k-points, light settings) to 57 s (20 atoms, 200 k-points) on 16 vCPUs (Intel Xeon), summing to 4.2 min.", "r²SCAN relaxation, 3 runs (20 atoms, 36 k-points, spin-polarised): from 8 s (5 steps) to 24 s (6 steps) on 16 vCPUs, summing to 42 s.", "r²SCAN single point with band energies, 2 runs (20 atoms, 200 k-points, spin-polarised): 25 s (bands at 73 k-points) and 38 s (bands at 15 k-points) on 16 vCPUs.", "The learned potential PET-OMat, relaxations of the shaken end members, with the choice of their supercell (80 atoms): 24 s on 4 vCPUs (AMD EPYC).", "icet and the learned potential PET-OMat, search for a special quasirandom structure, and its relaxation to start DFT from (80 atoms): 25 s on 4 vCPUs (AMD EPYC).", "r²SCAN+U relaxation, 2 runs (80 atoms, 3×3×3 k-mesh, spin-polarised, 6 steps): 10 to 16 min each on 16 vCPUs (Intel Xeon).", "r²SCAN+U single point, 2 runs (80 atoms, 48 k-points, spin-polarised): 4.2 to 4.7 min each on 16 vCPUs (AMD EPYC).", "r²SCAN+U single point with band energies, 2 runs (80 atoms, 48 k-points, spin-polarised): 4.8 min (bands at 37 k-points) and 11 min (bands at 14 k-points) on 16 vCPUs.", "HSE06 single point (80 atoms, 8 k-points, spin-polarised): 3.2 min on 32 vCPUs (AMD EPYC).", "Together these used 20 vCPU-hours.", "Its runs, timed or not, include those on its pure end members."]}}